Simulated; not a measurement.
{"formula": "MgNi4Ag", "space_group": "F-43m", "property": "magnetic moments under pressure", "method": {"name": "r²SCAN, from cells of slightly less and more volume with the shape and atoms relaxed, at 0 K", "program": "dft", "known_error": "In our tests of r²SCAN on three strongly magnetic metals, the net moment's fall with pressure was within 12% of the measured one in two of them, but three times too small in YFe₂, and in 29 crystals whose d ln m/d ln V was 1 or more, another meta-GGA found no magnetic order in half, and typically differed by a factor of two in the rest."}, "caution": "The crystal's structure or ground state is in some doubt; see the notes after the results.", "structure": {"cell": {"a": 6.733}, "sites": [["Mg", "4a", 0, 0, 0], ["Ni", "16e", 0.6251, 0.6251, 0.6251], ["Ag", "4c", 0.25, 0.25, 0.25]], "relaxed_in": "r²SCAN", "starting_structure": "a calculated one from the Alexandria database"}, "values": {"log_moment_slope_with_log_volume": 1.83, "hydrostatic_bulk_modulus_GPa": 150}, "ground_state": {"method": "r²SCAN", "program": "dft", "energy_above_hull_meV_per_atom": 77, "magnetic_order": "ferromagnetic"}, "notes_on_the_results": {"notes": ["With 2% less and more volume (steps of 0.02 in ln V), and the shape and atoms relaxed, in the same magnetic order, the pressure changes by +3.14 and −2.86 GPa, which is a bulk modulus of 150 GPa.", "The integral of the spin density's size, which is 0.36 μB per atom, changes by −3.90% when squeezed and by +3.42% when stretched, so d ln m/d ln V is 1.83. The net moment changes by −0.062 and +0.053 μB per formula unit.", "The remaining notes are on the crystal's structure and ground state.", "DFT often gives a metal weak moments that the real one lacks, so this one's may not be real."]}, "run_times": {"this_property": ["r²SCAN relaxation in a fixed cell, 3 runs (6 atoms, 11×11×11 k-mesh, spin-polarised): from 17 s (2 steps) to 30 s (3 steps) on 16 vCPUs (Intel Xeon), summing to 75 s."]}}